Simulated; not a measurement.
{"formula": "Sc3Zr", "space_group": "P-6m2", "property": "magnetic ground state among collinear orders", "method": {"name": "r²SCAN", "program": "dft", "known_error": "On metals with no moment on V to Ni or in an f shell in our tests, it told rightly whether a magnet has a net moment or is an antiferromagnet in 4 of 7, gave moments to 7 of 18 that have no magnetic order, and made weak magnets' moments several times too large. Its competing phases and elements may have used any of our builds. Put on one zero, their energies agreed within 0.13 meV per atom in nine of ten, but about one magnetic run in fifty ended in another state."}, "notes": ["The moments are spins alone, and a site's is that within a sphere whose radius is about 0.4 of its atom's shortest bond.", "A label such as Sc1 counts that element's sites, in the structure's order.", "r²SCAN can give a metal moments that are too large, or that the real one lacks, and can choose the wrong order."], "caution": "Some of these results are doubtful; see the notes after them.", "structure": {"cell": {"a": 3.284, "c": 10.508}, "sites": [["Sc", "1a", 0, 0, 0], ["Sc", "2h", "1/3", "2/3", 0.2567], ["Zr", "1b", 0, 0, 0.5]], "relaxed_in": "r²SCAN", "starting_structure": "a calculated one from the Alexandria database"}, "values": {"magnetic_order": "ferromagnetic", "kind_of_order_is_decided_in_this_method": false, "net_moment_μB_per_formula_unit": 1.69, "magnetisation_T": 0.2, "site_moments_μB": {"Sc1": 0.5, "Sc2": 0.3}, "spin_polarisation_at_fermi_level_percent": -7, "list_of_orders": [{"order": "parallel spins", "energy_meV_per_magnetic_atom": 0}, {"order": "spins opposed in none of the Sc1–Sc1 pairs at 3.28 Å, half of the Sc1–Sc2 pairs at 3.30 Å and none of the Sc2–Sc2 pairs at 5.12 Å", "energy_meV_per_magnetic_atom": 3.9}, {"order": "spins opposed in none of the Sc1–Sc1 pairs at 3.28 Å, none of the Sc1–Sc2 pairs at 3.30 Å and all of the Sc2–Sc2 pairs at 5.12 Å", "energy_meV_per_magnetic_atom": 10.8}]}, "ground_state": {"method": "r²SCAN", "program": "dft", "energy_above_hull_meV_per_atom": 11}, "notes_on_the_results": {"notes": ["By their coarse meshes of k-points, the list's energies can be several meV off.", "The polarisation is averaged over about 0.1 eV, and is negative since it favours the minority spin.", "The magnetic order is undecided, since the lowest states are too close to rank with confidence. One of them has opposed spins and no net moment, and the values are for another.", "This is the lowest state found from 12 collinear starts. The list's distances and energies, per Sc, are from rougher runs with fewer k-points, on the structure relaxed from parallel spins. With the two compared states relaxed and with the full k-points, the best other state lies 2.6 meV per Sc higher. The list leaves out further states, from +15.9 up."]}}